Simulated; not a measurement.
{"property": "core-level binding energies and their shifts (XPS)", "surface": "α-cristobalite SiO₂(101) with 4.9 Si–H per nm²", "species": "AlCl3 (aluminium trichloride), adsorbed whole. Its Al is bonded to 1 O of the surface.", "structure_from": "r²SCAN+rVV10 in our DFT code relaxed it, after a search with a learned potential. It's the lowest structure found in which the adsorbate stays whole, and its reactions, which may lead lower, weren't searched for. In that functional it lies at -0.96 eV from the clean slab and the free adsorbate.", "series": ["Core levels after adsorption of the methylaluminium chlorides on α-cristobalite SiO₂(101) with 4.9 Si–H per nm², changing the number of Cl", "Core levels after adsorption of compounds of Al on α-cristobalite SiO₂(101) with 4.9 Si–H per nm², changing the ligands", "Core levels after adsorption of AlCl3 on α-cristobalite SiO₂(101), changing how the surface is ended"], "slab": "The slab was cut from the bulk crystal, with two sheets of tetrahedra. Its lowest layers are held at the bulk's places, and their cut bonds are capped with H. Its top was annealed with the learned potential PET-MAD-S 1.6, and r²SCAN+rVV10 then chose among several forms. Here its cell has 56 O, 32 Si, 16 H, Al and 3 Cl in all, on 1.63 nm², which makes 0.61 of the added species per nm².", "definition": "A binding energy is the energy that takes one electron out of that atom's core shell, with the other electrons relaxed and the nuclei held, as in the main line of an X-ray photoelectron spectrum (XPS). It counts from the clean face's vacuum level, with the substrate's own lines held where they are on the clean face, as spectra are aligned in practice. A measured spectrum counts from the sample's Fermi level, and so lies several eV lower, so it's the distances between the lines here, the substrate's included, that compare with one. A shift is this line less the other, so that a positive one is a higher binding energy. Its initial-state part is the change in the depth of the shell's Kohn–Sham level without a hole, and its final-state part is the rest, which is negative where the hole is better screened. Satellites, multiplets and vibrations are left out.", "method": "Plane-wave PAW DFT in VASP 6.6.1, in r²SCAN, HSE06 and PBEsol, all on that one structure, with a cutoff of 450 eV, real-space projectors, Gaussian smearing of 0.05 eV, the Γ point, and the Coulomb kernel cut off across the vacuum. The PAW files are O, Si_GW, H, Al_GW and Cl_GW. Each energy is the difference of two self-consistent total energies, with and without the hole (ΔSCF). The hole is spherical and has no spin, and the rest of the core is frozen. The runs have no spin. The electron leaves the slab. Our own classical correction turns the thin slab, with a hole in every cell, into a thick solid with one hole. It treats the hole as a charge in a layered dielectric (after Komsa and Pasquarello, Phys. Rev. Lett. 110, 095505, 2013), whose permittivity is the slab's own answer to a field in r²SCAN. With a hole the bands' fillings are held, with few or no empty bands, so VASP's warnings of too few bands and of their order are expected. The energy is minimised until a step gains under 3 meV, or for at most 16 steps (twice, if those still gain over 30), in PBEsol from the ground state's orbitals, and then in each other functional from the last one's. That aims at the state which grows out of the ground state, though where the hole pulls an empty level down, electrons can drift into it. Charges are Bader's, from critic2, and count the hole's own. They're only a rough guide to a shift, since a hole makes its atom's basin swell, and the border between two atoms of one element moves easily. So a species' gain of Bader electrons overstates what the hole draws from the slab, most of all where its atom is bonded to the surface. A bond here is a distance within about 0.4 Å of the sum of two covalent radii.", "scale": "The calculation gives only differences, so each functional is made to match one measured line of each element, which no shift depends on: Al 2p3/2 at 72.7 eV from the Fermi level in aluminium (as given by Preobrajenski et al., 2021), with HSE06 made to match r²SCAN on AlCl3 gas instead; Cl 2p3/2 at 207.39 eV in HCl gas (as given by Beach, 1985); O 1s at 539.9 eV in H2O gas (as given by Ozaki et al., 2016); Si 2p3/2 at 107.1 eV in SiH4 gas (our estimate from the 107.3 eV that Ozaki et al., 2016 give for Si 2p, which we take for the doublet's centre). ", "known_errors": "Our lab check was on OH, water and small molecules on oxides, half of them on TiO₂. r²SCAN missed 14 measured shifts between two lines of one element in one sample by 0.30 eV on average, or 11% of their mean size (HSE06 by 0.31 eV and PBEsol by 0.29 eV), and by 1.1 at most, and had the right sign in 14 of the 14 of 0.2 eV or more. It missed 4 distances between lines of unlike elements by 0.34 eV on average, or 0.16% (HSE06 by 0.26 eV and PBEsol by 0.53 eV), and by 0.5 at most. That met our own marks. It had no case like this one, with such a species on this sort of substrate, so these values' errors may be larger. The scale of Al is set in a metallic crystal, and carries over to other materials less well. On such scales r²SCAN's binding energies of gases were off from measurements by -0.1 to +0.1 eV for Sn, -1.2 to -0.3 eV for Ti, -1.1 to -0.3 eV for Cr, +0.3 to +0.4 eV for Fe and +0.2 to +0.9 eV for Co (at most 0.3%), and no other element was tested. A distance between such a line and another element's has that error too, and shifts between like compounds should be surer. On the molecules by which we chose the PAW files, r²SCAN's shifts differed on average from those of all-electron PySCF, whose whole core relaxes, by 0.15 eV for Al (6%; 6 molecules; 0.09 eV in the final-state part alone), 0.09 eV for Cl (3%; 7 molecules; 0.03 eV in the final-state part alone), 0.03 eV for O (2%; 8 molecules; 0.05 eV in the final-state part alone) and 0.18 eV for Si (7%; 6 molecules; 0.11 eV in the final-state part alone). In tests on a few insulators and semiconductors, a line moved by 0.03 eV on average and 0.16 at most with the holes twice as far apart, at the same coverage (21 holes, in PBEsol); by 0.03 eV on average and 0.10 at most with a thicker slab (9 holes, in PBEsol); by 0.01 eV on average and 0.08 at most with a finer k-mesh (15 holes, in PBEsol); by 0.03 eV on average and 0.13 at most with a cutoff of 600 eV and exact projectors (9 holes, in r²SCAN). Between our thin slabs of one compound, the distance of the substrate's own lines from each other varies by up to about 0.4 eV (0.7 in SrTiO₃). No shift of a surface species from a free molecule was checked against measurements, and such a one also has the error of the face's vacuum level. The lines are for this coverage, and include the field of the species in the other cells. In three PBEsol tests outside metals, a quarter of the coverage moved a line by 0.14 to 0.37 eV, or 14 to 27% of the species' change to the vacuum level. A line also depends on its structure: bonds 0.02 Å shorter moved one molecule's Hf 4f by 0.22 eV.", "substrate": {"about": "Its own lines are of a hole on one atom near the clean slab's middle, which is only 3 Å under its outermost atoms, moved by their initial-state shifts to the mean of that element's atoms there.", "binding_energy_eV": {"Si 2p3/2": {"r²SCAN": 108.38, "HSE06": 108.35, "PBEsol": 108.14}, "O 1s": {"r²SCAN": 537.73, "HSE06": 537.63, "PBEsol": 537.71}}, "electronic_permittivity_in_the_slab's_middle_in_r²SCAN": 2.2, "change_of_the_vacuum_level_from_the_clean_face's_in_r²SCAN_eV": 0.75}, "lines": [{"line": "Al 2p3/2", "atom": "Al1", "which_is": "Al in AlCl3, bonded to 3 Cl, and to O of the surface", "atoms_like_it_with_itself": 1, "bond_lengths_ang": {"Cl": [2.1, 2.11, 2.11], "surface O": [1.98]}, "height_over_the_clean_face's_outermost_heavy_atom_ang": 2.1, "binding_energy_eV": {"r²SCAN": 80.68, "HSE06": 80.62, "PBEsol": 80.4}, "shifts": [{"from": "free AlCl3's Al bonded to 3 Cl", "eV": {"r²SCAN": -1.96, "HSE06": -2.01, "PBEsol": -2.01}, "initial-state_part_in_r²SCAN_eV": -1.16, "final-state_part_in_r²SCAN_eV": -0.8}], "in_r²SCAN": {"bader_charge_without_and_with_the_hole_e": [2.4, 2.62], "species'_gain_of_bader_electrons_with_the_hole": 0.14, "correction_for_the_hole's_images_already_included_eV": 2.15}}, {"line": "Cl 2p3/2", "atom": "Cl2", "which_is": "Cl in AlCl3, bonded to Al", "atoms_like_it_with_itself": 3, "bond_lengths_ang": {"Al": [2.11]}, "height_over_the_clean_face's_outermost_heavy_atom_ang": 2.7, "binding_energy_eV": {"r²SCAN": 204.41, "HSE06": 204.38, "PBEsol": 204.4}, "shifts": [{"from": "free AlCl3's Cl bonded to Al", "eV": {"r²SCAN": -2.02, "HSE06": -2.05, "PBEsol": -2.04}, "initial-state_part_in_r²SCAN_eV": -1.24, "final-state_part_in_r²SCAN_eV": -0.78}], "in_r²SCAN": {"bader_charge_without_and_with_the_hole_e": [-0.8, 0.03], "species'_gain_of_bader_electrons_with_the_hole": 0.08, "range_of_the_like_atoms'_initial-state_shifts_from_this_one_eV": [-0.03, 0.04], "correction_for_the_hole's_images_already_included_eV": 2.18}}, {"line": "O 1s", "atom": "O3", "which_is": "surface O bonded to 2 Si, and to Al of the species", "atoms_like_it_with_itself": 1, "bond_lengths_ang": {"Si": [1.7, 1.71], "species Al": [1.98]}, "height_over_the_clean_face's_outermost_heavy_atom_ang": 0.1, "binding_energy_eV": {"r²SCAN": 539.02, "HSE06": 538.95, "PBEsol": 538.93}, "shifts": [{"from": "the substrate's own line", "eV": {"r²SCAN": 1.29, "HSE06": 1.32, "PBEsol": 1.22}, "initial-state_part_in_r²SCAN_eV": 1.57, "final-state_part_in_r²SCAN_eV": -0.28}], "in_r²SCAN": {"bader_charge_without_and_with_the_hole_e": [-1.67, -0.97], "correction_for_the_hole's_images_already_included_eV": 1.99}}], "agreement_of_the_functionals": {"shifts_whose_sign_they_agree_on": 3, "shifts_whose_sign_they_disagree_on": 0, "their_mean_span": "0.06 eV, or 3% of the shifts' mean size"}, "clean_face's_top_atoms'_binding_energies_in_r²SCAN_eV": ["O bonded to 2 Si, 0.0 Å deep: 537.81", "O bonded to 2 Si, 0.4 Å deep: 537.79", "O bonded to 2 Si, 1.5 Å deep: 537.73"], "structure": {"about": "In Å, with z along the outward normal. The atoms with lines are numbered, and the rest of the species and the slab's nearest atoms follow.", "cell_ang": [[12.857, 0.0, 0.0], [-2.052, 12.692, 0.0], [0.0, 0.0, 20.0]], "atoms": ["Al1 0.00 0.00 0.00", "Cl2 -1.92 0.62 0.63", "O3 -0.37 -0.24 -1.93", "Cl 0.68 -1.91 0.57", "Cl 1.45 1.50 0.23", "Si 0.62 0.47 -3.10", "Si -1.72 -1.27 -2.13", "H -1.93 -1.92 -0.85", "O 2.05 -0.22 -2.91", "O 0.71 2.04 -2.80", "O -2.95 -0.35 -2.58", "O -0.02 0.19 -4.55", "O -1.40 -2.34 -3.29", "H 3.77 0.61 -1.18", "H -0.12 3.84 -1.21", "O 0.73 -3.60 -2.51", "H 1.85 -5.03 -0.75"]}, "run_times": ["the ground state of a slab in VASP, in PBEsol and then r²SCAN and then HSE06, with its answer to a field (108 atoms): 971 s on 16 vCPUs (AMD EPYC).", "a core hole of a slab in VASP, in PBEsol and then r²SCAN and then HSE06, 3 runs (108 atoms): 551 to 560 s each on 16 vCPUs (AMD EPYC)."]}